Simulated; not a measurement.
{"formula": "Fr2CrAs2", "space_group": "Ibam", "property": "magnetic ground state among collinear orders", "method": {"name": "r²SCAN+rVV10", "program": "dft", "known_error": "On metals of V to Ni other than oxides and halides in our tests, it told rightly whether a magnet has a net moment or is an antiferromagnet in 82 of 96, made strong magnets' net moments 14% too large on average, and gave moments to 13 of 22 that have no magnetic order."}, "notes": ["The moments are spins alone, and a site's is that within a sphere whose radius is about 0.4 of its atom's shortest bond.", "The values with spin–orbit coupling rest on a further run, with no atom moved and the spins started along c. All the others leave it out.", "The polarisation is averaged over about 0.1 eV.", "Nearly all the compounds of Fr from which the hull is built are copies of like elements' compounds, so a missing competing phase is likelier than usual.", "r²SCAN puts the magnetic metals Cr, Fe and Co too low in energy beside many of their compounds, so one that has been made can seem unstable, most of all where that element is among its competing phases.", "r²SCAN+rVV10 can give a metal moments that are too large, or that the real one lacks, and can choose the wrong order."], "caution": "Some of these results are doubtful; see the notes after them.", "values": {"magnetic_order": "ferromagnetic", "kind_of_order_is_decided_in_this_method": true, "net_moment_μB_per_formula_unit": 2.0, "magnetisation_T": 0.13, "site_moments_μB": {"Cr": 2.66, "As": -0.23}, "spin_polarisation_at_fermi_level_percent": 100, "whole_band_gap_of_the_insulating_spin_eV": 1.57, "with_spin_orbit": {"sizes_of_spin_moments_μB": {"Cr": 2.66, "As": 0.23}, "net_spin_moment_μB_per_formula_unit": 2.01}, "without_it_on_the_same_k_points": {"sizes_of_spin_moments_μB": {"Cr": 2.66, "As": 0.23}, "net_spin_moment_μB_per_formula_unit": 2.0}, "list_of_orders": [{"order": "parallel spins", "energy_meV_per_magnetic_atom": 0}, {"order": "spins opposed in none of the Cr–Cr pairs at 3.27 Å, all at 7.73 Å and half at 8.23 Å", "energy_meV_per_magnetic_atom": 4.5}, {"order": "spins opposed in none of the Cr–Cr pairs at 3.27 Å, none at 7.73 Å and all at 8.23 Å", "energy_meV_per_magnetic_atom": 8.9}, {"order": "spins opposed in half of the Cr–Cr pairs at 3.27 Å, all at 7.73 Å and half at 8.23 Å", "energy_meV_per_magnetic_atom": 71}, {"order": "spins opposed in all of the Cr–Cr pairs at 3.27 Å, none at 7.73 Å and all at 8.23 Å", "energy_meV_per_magnetic_atom": 283}]}, "structure": {"cell": {"a": 7.741, "b": 14.537, "c": 6.531}, "sites": [["Fr", "8j", 0.1538, 0.345, 0], ["Cr", "4a", 0, 0, 0.25], ["As", "8j", 0.1624, 0.0867, 0]], "relaxed_in": "r²SCAN+rVV10", "starting_structure": "a guess, made by putting other elements into another crystal's structure, with its cell estimated from like compounds, by learned potentials and a fit to DFT's volumes"}, "ground_state": {"method": "r²SCAN+rVV10", "program": "dft", "energy_above_hull_meV_per_atom": 23}, "notes_on_the_results": {"notes": ["By their coarse meshes of k-points, the list's energies can be several meV off.", "This is the lowest state found from ten collinear starts. The list's distances and energies, per Cr, are from rougher runs with fewer k-points, on the structure relaxed from parallel spins. With the two compared states relaxed and with the full k-points, the best other state lies 4.2 meV per Cr higher. The list leaves out further states, from +71 up.", "It is a half-metal, with its gap in the minority spin."]}}